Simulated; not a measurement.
{"material": "amorphous SiO₂/largely crystalline HfO₂ with an oxide layer of 75% Pr and 25% Zr", "family": "dipole layers between amorphous silica and largely crystalline hafnia", "design": {"dopant": "Zr", "codopant": "Pr", "share": 75}, "added_cations_1e14_per_cm2": {"Pr": 5.44, "Zr": 1.81}, "method": "Learned potentials made this structure. NEP89 quenched the two films, and PET-MAD relaxed them, and then, with every mass set to 25 u, melted the middle of the stack at 5000 K, held it at 3200 K for 4.5 ps, cooled it to 1400 K in 9 ps and then to 100 K, and relaxed it. r²SCAN in our DFT code at 500 eV (PAW, Γ point, dipole correction) then relaxed it for up to 12 steps, towards 0.12 eV/Å. Atoms tagged 0 stayed where the potentials put them, and those tagged 2 moved as one body. The undoped stacks' and crystalline oxides' values were calculated beforehand in our DFT code, with the same PAW files. A threshold shift is the vacuum step of a blank, which is the same stack with a layer of HfO₂, less this stack's. The learned potential is poor for open 4f shells, so it melted La in place of Pr, and only the DFT relaxation tells the two apart. There Pr is trivalent, with its 4f electrons held in the core, so their levels are left out of the gap.", "check_against_measurements": "This method missed its check: for six elements, differences between mean shifts were 0.32 V off, where 0.25 was allowed and predicting no change gives 0.44. That supports a large change's direction, and not its size. The other quantities are unchecked. No measured shift was compared for Pr. No measured shift was compared for Zr.", "limits": "There is no silicon channel, gate metal or fixed charge, and the layer was put at the interface by hand. The potentials have no explicit long-range electrostatics. PET-MAD's energies favour large dipoles more than r²SCAN's do, so it probably exaggerates differences between layers. The slab's free faces can set its gap. The melt's height is fixed by an assumed volume for each oxide, which the added thickness mostly repeats.", "note": "This is one small glass. Its step scatters from glass to glass by 0.6 to 1.2 V, depending on the layer, so only the mean of many is a prediction. A state's shares are as our DFT code divides it among the atoms, and another division would give other shares.", "caution": "Some of these results are doubtful; see the notes after them.", "zero_of_the_shifts": "The blank only adds HfO₂ to HfO₂, which should shift nothing, yet its vacuum step lies 0.26 ± 0.05 V from that of the stack with no layer, for an unknown cause. So the zero of these shifts is unsure by about that much, and those from the blank were mostly more negative than the measured ones.", "threshold_shift_of_all_cells_V": {"mean": -0.411, "standard_error": 0.062, "cells": 128, "mean_from_the_stack_with_no_layer": -0.146}, "r2SCAN": {"vacuum_step_hafnia_less_silica_eV": -0.514, "slab_gap_eV": 3.853, "highest_filled_state_shares": {"Si": 0.0, "O": 0.95, "Hf": 0.04, "Zr": 0.0, "Pr": 0.0}, "lowest_empty_state_shares": {"Si": 0.02, "O": 0.47, "Hf": 0.21, "Zr": 0.17, "Pr": 0.13}, "threshold_shift_V": -1.327, "largest_force_left_eV_per_angstrom": 0.838, "dopants": {"Pr": {"effective_coordination_number": 5.67, "oxygen_bond_angstrom": 2.432, "share_of_its_oxygens_on_Si": 0.59, "share_of_its_oxygens_on_Hf": 0.55}, "Zr": {"effective_coordination_number": 3.95, "oxygen_bond_angstrom": 1.999, "share_of_its_oxygens_on_Si": 0.29, "share_of_its_oxygens_on_Hf": 0.29}}, "Si_O_Si_bridges": 36, "oxygens_on_one_Si": 24, "O_O_bonds": 0}, "structure_from_the_learned_potentials": {"cell_angstrom": [10.5, 10.5, 30.0], "elements": "Si O O O O Si Si O O O Si O Si O O Si Si O Si Si O O O O O O O Si O O Si O O O O O O O Si O Si Si O O Si O Si O O O O Si O O O O Si O O O Si O O Si O O Si O O Si Si Si O O O O Hf O O Hf Hf O O O O O Hf O O O O O Hf O O O Hf O O O O O O Hf O O Hf Hf Hf O O O O O Hf O O Hf Hf Hf O O Hf O O Hf O O O O Hf Hf O O Hf O Hf O Hf Hf O Hf Hf O O O Zr O Pr Pr Zr O O O O Pr O O O Pr O Pr O O Pr", "tags": "111110100100100011010101010011010011110010011010100100100001111001011011112111211211121112121122212211112122121221111112222221212122112222122222111111111111111111111", "positions_angstrom": [[6.747, 0.531, 14.709], [6.857, 10.318, 20.887], [1.385, 9.212, 12.352], [5.446, 10.222, 14.303], [7.221, 5.257, 15.241], [1.683, 9.349, 6.196], [9.284, 6.613, 9.953], [3.358, 4.165, 8.792], [4.925, 0.256, 5.954], [8.515, 7.816, 10.732], [9.61, 0.079, 6.381], [5.833, 0.377, 8.421], [4.736, 2.29, 11.196], [0.012, 7.313, 9.073], [5.95, 8.423, 5.624], [5.747, 9.278, 8.691], [7.607, 2.188, 10.211], [0.199, 9.368, 17.141], [7.364, 8.308, 6.469], [3.603, 3.799, 13.565], [2.105, 6.207, 8.04], [10.485, 1.68, 17.26], [8.967, 1.576, 6.203], [7.723, 0.977, 13.454], [4.511, 8.769, 7.745], [5.401, 8.788, 10.154], [7.072, 8.589, 8.052], [4.584, 9.181, 6.151], [7.516, 0.655, 10.722], [1.261, 1.358, 12.196], [1.116, 0.447, 8.501], [4.842, 0.979, 12.042], [8.209, 4.13, 6.893], [3.106, 8.949, 5.473], [1.141, 6.006, 14.952], [3.79, 7.93, 11.988], [6.085, 2.784, 10.37], [7.209, 9.194, 12.426], [8.014, 2.541, 7.125], [8.266, 6.064, 8.793], [7.233, 9.246, 19.734], [0.682, 6.831, 7.668], [0.907, 7.991, 6.59], [9.603, 10.343, 11.947], [7.432, 7.69, 11.912], [1.533, 2.036, 8.486], [8.025, 0.065, 12.126], [8.243, 2.182, 8.697], [1.751, 5.258, 10.638], [2.145, 10.183, 7.508], [6.48, 2.259, 6.717], [0.688, 10.464, 11.623], [10.131, 0.107, 7.938], [10.202, 5.732, 7.012], [4.513, 0.481, 16.933], [7.892, 6.78, 6.299], [8.597, 5.654, 7.243], [3.987, 2.076, 7.526], [8.492, 9.428, 6.061], [9.614, 5.55, 11.132], [0.894, 0.366, 17.06], [3.972, 6.432, 9.843], [8.586, 2.991, 11.238], [5.31, 1.259, 7.158], [0.48, 10.253, 5.502], [3.479, 2.046, 10.175], [3.064, 2.584, 8.724], [1.058, 10.426, 10.023], [6.145, 6.781, 11.457], [2.675, 5.5, 9.359], [4.755, 7.442, 10.829], [0.938, 4.385, 14.703], [3.002, 8.017, 14.458], [8.912, 4.215, 19.23], [1.983, 9.169, 22.713], [8.925, 7.418, 16.071], [6.514, 0.625, 17.382], [2.098, 4.919, 18.87], [8.982, 9.169, 22.712], [5.582, 6.35, 20.413], [2.149, 6.34, 20.364], [3.734, 8.843, 24.526], [4.073, 7.488, 19.827], [1.622, 8.131, 19.793], [0.387, 2.557, 19.893], [1.979, 1.196, 22.512], [3.448, 2.098, 16.376], [0.302, 5.502, 20.889], [3.83, 5.186, 20.862], [5.482, 3.917, 22.712], [5.394, 2.217, 18.617], [8.983, 3.921, 22.715], [3.895, 3.884, 18.992], [8.632, 9.763, 19.165], [3.732, 1.15, 24.466], [0.231, 6.402, 24.476], [3.734, 10.282, 22.995], [2.504, 2.452, 18.219], [7.233, 6.401, 24.471], [1.984, 3.921, 22.71], [9.86, 7.238, 18.818], [4.34, 3.874, 16.901], [3.716, 0.033, 20.627], [5.375, 1.421, 20.488], [0.235, 3.591, 24.525], [5.57, 5.114, 18.843], [5.482, 7.696, 24.102], [0.232, 10.284, 22.996], [8.716, 2.358, 19.999], [7.231, 3.591, 24.527], [3.66, 2.588, 20.576], [0.232, 8.844, 24.525], [8.98, 1.197, 22.515], [7.899, 1.834, 18.274], [0.186, 6.934, 16.871], [2.271, 7.26, 17.122], [0.399, 10.452, 20.858], [0.668, 3.49, 17.982], [8.989, 6.004, 20.245], [8.982, 7.697, 24.102], [8.984, 6.448, 22.518], [3.734, 6.401, 24.474], [5.482, 2.445, 24.101], [5.48, 1.196, 22.515], [0.232, 1.151, 24.468], [1.972, 1.319, 20.346], [7.231, 8.842, 24.526], [10.039, 4.076, 13.89], [5.48, 6.444, 22.518], [5.384, 7.291, 16.17], [8.982, 2.446, 24.101], [1.982, 7.698, 24.105], [1.62, 0.108, 18.611], [7.26, 5.28, 20.962], [0.233, 5.036, 23.002], [5.483, 9.167, 22.709], [3.733, 5.034, 23.0], [7.233, 1.15, 24.472], [0.066, 9.237, 19.256], [7.233, 5.033, 23.0], [1.981, 6.448, 22.521], [1.983, 2.446, 24.097], [7.234, 10.284, 22.998], [3.732, 3.592, 24.525], [7.249, 7.66, 20.087], [3.725, 2.42, 14.395], [7.214, 7.253, 15.26], [7.392, 10.042, 15.884], [3.57, 9.087, 18.369], [0.471, 3.417, 11.451], [3.547, 6.64, 15.651], [4.026, 5.198, 14.236], [4.352, 3.617, 12.131], [1.955, 4.086, 13.347], [6.049, 9.574, 18.64], [6.784, 3.934, 17.216], [10.276, 5.053, 17.1], [2.023, 0.556, 15.936], [7.89, 6.902, 13.272], [7.942, 4.52, 13.085], [7.016, 2.549, 20.833], [3.443, 10.319, 13.43], [6.542, 1.902, 15.659], [1.549, 3.508, 15.926], [1.828, 7.023, 12.648]]}, "structure_after_r2SCAN": {"cell_angstrom": [10.5, 10.5, 30.0], "elements": "Si O O O O Si Si O O O Si O Si O O Si Si O Si Si O O O O O O O Si O O Si O O O O O O O Si O Si Si O O Si O Si O O O O Si O O O O Si O O O Si O O Si O O Si O O Si Si Si O O O O Hf O O Hf Hf O O O O O Hf O O O O O Hf O O O Hf O O O O O O Hf O O Hf Hf Hf O O O O O Hf O O Hf Hf Hf O O Hf O O Hf O O O O Hf Hf O O Hf O Hf O Hf Hf O Hf Hf O O O Zr O Pr Pr Zr O O O O Pr O O O Pr O Pr O O Pr", "tags": "111110100100100011010101010011010011110010011010100100100001111001011011112111211211121112121122212211112122121221111112222221212122112222122222111111111111111111111", "positions_angstrom": [[6.79, 0.274, 14.553], [7.547, 9.616, 20.777], [1.293, 9.068, 12.308], [5.268, 10.425, 14.454], [7.587, 5.063, 15.19], [1.683, 9.349, 6.196], [9.287, 6.594, 9.956], [3.358, 4.165, 8.792], [4.925, 0.256, 5.954], [8.51, 7.777, 10.755], [9.61, 0.079, 6.381], [5.833, 0.377, 8.421], [4.774, 2.192, 11.185], [0.012, 7.313, 9.073], [5.95, 8.423, 5.624], [5.747, 9.278, 8.691], [7.639, 2.126, 10.202], [0.869, 9.012, 17.115], [7.364, 8.308, 6.469], [3.746, 3.665, 13.576], [2.105, 6.207, 8.04], [11.216, 1.218, 17.476], [8.967, 1.576, 6.203], [7.632, 0.931, 13.31], [4.511, 8.769, 7.745], [5.436, 8.755, 10.144], [7.072, 8.589, 8.052], [4.584, 9.181, 6.151], [7.529, 0.558, 10.598], [1.32, 1.211, 12.236], [1.116, 0.447, 8.501], [4.817, 0.817, 11.935], [8.209, 4.13, 6.893], [3.106, 8.949, 5.473], [1.231, 5.866, 14.851], [3.771, 7.957, 11.938], [6.122, 2.702, 10.368], [7.158, 9.167, 12.394], [8.014, 2.541, 7.125], [8.266, 6.064, 8.793], [8.156, 8.686, 19.62], [0.682, 6.831, 7.668], [0.907, 7.991, 6.59], [9.58, 10.307, 11.907], [7.426, 7.658, 11.94], [1.533, 2.036, 8.486], [8.0, 0.003, 12.02], [8.243, 2.182, 8.697], [1.746, 5.231, 10.633], [2.145, 10.183, 7.508], [6.48, 2.259, 6.717], [0.665, 10.372, 11.609], [10.131, 0.107, 7.938], [10.202, 5.732, 7.012], [5.191, -0.153, 17.101], [7.892, 6.78, 6.299], [8.597, 5.654, 7.243], [3.987, 2.076, 7.526], [8.492, 9.428, 6.061], [9.611, 5.499, 11.114], [1.669, -0.031, 17.077], [3.974, 6.412, 9.859], [8.672, 2.86, 11.226], [5.31, 1.259, 7.158], [0.48, 10.253, 5.502], [3.475, 2.057, 10.179], [3.064, 2.584, 8.724], [1.053, 10.41, 10.014], [6.13, 6.757, 11.506], [2.675, 5.5, 9.359], [4.764, 7.437, 10.829], [1.068, 4.23, 14.605], [3.098, 7.943, 14.37], [9.913, 3.494, 19.035], [2.899, 8.534, 22.626], [9.23, 7.192, 16.262], [7.174, 0.084, 17.263], [2.963, 4.449, 18.736], [9.897, 8.534, 22.624], [6.506, 5.734, 20.324], [3.08, 5.785, 20.304], [4.649, 8.208, 24.438], [4.967, 6.857, 19.813], [2.519, 7.589, 19.784], [1.341, 2.002, 19.846], [2.895, 0.561, 22.424], [4.408, 1.493, 16.189], [1.204, 4.916, 20.766], [4.737, 4.564, 20.766], [6.398, 3.282, 22.624], [6.258, 1.644, 18.508], [9.899, 3.286, 22.628], [4.709, 3.303, 18.803], [9.553, 9.465, 19.284], [4.648, 0.515, 24.378], [1.147, 5.767, 24.389], [4.65, 9.646, 22.908], [3.296, 2.042, 17.879], [8.148, 5.766, 24.384], [2.899, 3.285, 22.623], [10.614, 6.889, 18.875], [5.191, 3.309, 16.773], [4.638, -0.555, 20.514], [6.292, 0.867, 20.419], [1.151, 2.956, 24.437], [6.417, 4.564, 18.706], [6.398, 7.061, 24.014], [1.147, 9.648, 22.909], [9.744, 1.494, 19.467], [8.147, 2.956, 24.439], [4.528, 2.007, 20.414], [1.147, 8.209, 24.437], [9.896, 0.562, 22.427], [8.667, 1.32, 17.762], [0.637, 6.719, 16.808], [2.744, 6.95, 17.072], [1.316, 9.896, 20.809], [1.434, 3.191, 17.9], [9.907, 5.319, 20.07], [9.897, 7.062, 24.015], [9.899, 5.813, 22.43], [4.65, 5.765, 24.386], [6.398, 1.81, 24.014], [6.396, 0.561, 22.428], [1.148, 0.515, 24.38], [2.856, 0.773, 20.304], [8.146, 8.207, 24.438], [10.19, 3.942, 13.721], [6.396, 5.809, 22.43], [5.685, 7.251, 16.181], [9.898, 1.81, 24.013], [2.897, 7.063, 24.018], [2.514, -0.409, 18.52], [8.185, 4.628, 20.835], [1.148, 4.4, 22.915], [6.399, 8.532, 22.622], [4.649, 4.399, 22.913], [8.149, 0.514, 24.385], [0.982, 8.724, 19.243], [8.149, 4.398, 22.912], [2.897, 5.813, 22.433], [2.898, 1.81, 24.01], [8.149, 9.648, 22.911], [4.648, 2.956, 24.438], [8.155, 7.084, 19.959], [3.866, 2.285, 14.357], [7.555, 7.097, 15.364], [7.544, 9.575, 15.395], [4.44, 8.538, 18.416], [0.564, 3.312, 11.474], [3.889, 6.628, 15.512], [4.229, 5.034, 14.273], [4.488, 3.514, 12.136], [2.123, 4.008, 13.27], [7.105, 8.909, 18.37], [7.536, 3.418, 17.057], [10.917, 4.876, 17.278], [2.657, 0.233, 15.838], [7.972, 6.902, 13.282], [8.081, 4.54, 12.952], [8.125, 1.686, 20.469], [3.313, 10.244, 13.366], [6.784, 1.498, 15.682], [1.596, 3.279, 15.77], [1.87, 6.907, 12.638]]}, "notes_on_the_results": {"known_limit": "Where our DFT code holds a lanthanide's 4f shell in the core, it uses pslibrary's PAW files with an added f projector. That projector was set by agreement with VASP, so a repeat in VASP isn't wholly independent. "}, "run_times": ["melt and quench of 2 cells with the learned potential PET-MAD, 64 runs (165 atoms): 2,134 to 5,197 s each on 4 vCPUs (AMD EPYC, Intel Xeon).", "r²SCAN relaxation in our DFT code, 128 runs (165 atoms): 143 to 984 s each on 16 vCPUs (AMD EPYC, Intel Xeon).", "HSE06 single point in our DFT code, 4 runs (165 atoms): 661 to 1,002 s each on 16 vCPUs (AMD EPYC, Intel Xeon)."]}